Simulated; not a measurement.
{"material": "Mo(110) on ZrO₂(−111) (baddeleyite structure)", "family": "metal films on oxides and halides", "design": {"metal": "Mo(110)", "substrate": "ZrO2(-111)"}, "interface": "Mo(110) on ZrO₂(−111) (baddeleyite structure)", "metal_structure": "bcc", "model": "A clean film on a clean face, at 0 K. It is strained to a common cell with at least six of its atoms to a layer, and never to a smaller one or a multiple of that, even where the two lattices match, so it usually meets the face at many different sites. The work of adhesion is the work to part them, or twice the metal's surface energy if that is less. The contact angle follows from it by the Young–Dupré equation.", "method": "r²SCAN+rVV10 with PAW at 450 eV, in the DFT code. The learned potential PET-MAD searched for the face's reconstruction and the film's placing, and DFT relaxed the lowest that it found, with the ceramic's lower half held and the film's outer layers rigid. There is no dipole correction. Each material's crystal and surface energy, and an insulator's band edges, were calculated once beforehand, and aren't among this design's timed runs.", "check_against_measurements": {"summary": "The work of adhesion was compared with published wetting, mostly read at second hand (Harding 1970, Ogino 1973, Li 1992, Gladkikh 2015, and others). Nearly all is of liquid drops, whose works were divided by 0.78, the median ratio of the liquids' measured tensions to the calculated surface energies. On 46 pairs, changes were 0.73 J/m² off, against 0.84 for predicting none, but changes of substrate alone were no better than predicting none, and Fe, Co and Ni on silica came out about 1 J/m² too low. So the least change is supported only for a change of metal. A single contact angle, fitted to all pairs, does better, at 0.60. Pairs that reacted in the laboratory were left out, though some are allowed here, such as Ti on MgO. The angle was not scored, and the height and the barrier are unchecked. Three pairs that were found later, on Y₂O₃ and BaTiO₃, were missed by 0.4 to 0.6 J/m², and leave those figures nearly as they are. Only 16 of the listed crystals were compared, so the rest are unchecked, as are films of Sb, Bi and compounds.", "properties": {"work of adhesion": {"bar": "missed, with an error in a change of 0.73 J/m² where at most 0.45 was allowed, and 73% of signs right where 80% were needed", "least_change_taken_as_resolved": "0.8 J/m²"}}, "failed": {"a work of adhesion's change between two substrates": "an error in a change of 0.68 J/m², against a bar of 0.45 and 0.60 for predicting no change"}}, "work_of_adhesion_J_per_m2": 1.81, "work_to_part_J_per_m2": 1.81, "work_to_part_before_sides_relax_J_per_m2": 2.75, "work_to_part_by_PET_MAD_J_per_m2": 1.35, "given_back_as_sides_relax_J_per_m2": {"film": 0.2, "ceramic": 0.74}, "contact_angle_degrees": 117, "metal_surface_energy_J_per_m2": 3.37, "ceramic_surface_energy_mean_of_both_faces_J_per_m2": 1.38, "first_layer_above_highest_ceramic_atom_angstrom": 1.49, "first_layer_to_nearest_ceramic_atom": {"Mo–O": {"least_angstrom": 2.02, "mean_angstrom": 2.37, "film_atoms": 13, "film_atoms_near_the_least": 9, "near_means_within_angstrom": 0.35}, "Mo–Zr": {"least_angstrom": 2.85, "mean_angstrom": 3.17, "film_atoms": 13, "film_atoms_near_the_least": 7, "near_means_within_angstrom": 0.35}}, "in_the_top_angstrom_of_a_cell_of_the_bare_face": "4 O and 1 Zr", "area_angstrom2": 88.7, "film_principal_strains": [0.0336, -0.0553], "angle_as_laid_between_film_shortest_in_plane_bond_and_face_shortest_repeat_degrees": 21.4, "k_mesh": [4, 2, 1], "electron_barrier_with_HSE06_edges_eV": 1.35, "ceramic_HSE06_gap_on_its_mesh_eV": 5.23, "barrier_range_over_the_middle_atoms_eV": 0.75, "barrier_definition": "The bulk's HSE06 conduction edge, lined up on the electrostatic potential at the slab's middle atoms, less the slab's r²SCAN+rVV10 Fermi level. The range is the span of those atoms' line-ups. That span is between single sites of a thin, relaxed slab, and isn't the mean's error. In 173 test designs the innermost atoms alone moved the mean by at most about 0.25 eV.", "bulk_HSE06_and_r2SCAN_edges_seconds_on_16_CPUs": 103, "crystals": ["ZrO₂ is indexed in P21/c, with a = 5.131 Å, b = 5.232 Å, c = 5.290 Å, β = 99.2°, as DFT relaxed it."], "structure_relaxed_by_PET_MAD": {"cell_angstrom": [[6.755, 0.0, 0.0], [-0.245, 13.131, 0.0], [0.0, 0.0, 28.142]], "elements": ["O", "O", "O", "O", "O", "O", "Zr", "Zr", "O", "O", "Zr", "Zr", "Zr", "Zr", "O", "O", "Zr", "Zr", "O", "O", "O", "O", "O", "O", "O", "O", "O", "O", "O", "O", "Zr", "Zr", "O", "O", "Zr", "Zr", "Zr", "Zr", "O", "O", "Zr", "Zr", "O", "O", "O", "O", "O", "O", "O", "O", "O", "O", "O", "O", "Zr", "Zr", "O", "O", "Zr", "Zr", "Zr", "Zr", "O", "O", "Zr", "Zr", "O", "O", "O", "O", "O", "O", "Mo", "Mo", "Mo", "Mo", "Mo", "Mo", "Mo", "Mo", "Mo", "Mo", "Mo", "Mo", "Mo", "Mo", "Mo", "Mo", "Mo", "Mo", "Mo", "Mo", "Mo", "Mo", "Mo", "Mo", "Mo", "Mo", "Mo", "Mo", "Mo", "Mo", "Mo", "Mo", "Mo", "Mo", "Mo", "Mo", "Mo", "Mo", "Mo", "Mo", "Mo", "Mo", "Mo", "Mo", "Mo", "Mo", "Mo", "Mo", "Mo", "Mo", "Mo", "Mo"], "positions_angstrom": [[1.728, 1.572, 5.5], [4.982, 8.137, 5.5], [4.702, 2.448, 5.938], [1.202, 9.013, 5.938], [3.224, 5.801, 6.017], [6.479, 12.367, 6.017], [6.711, 1.498, 6.373], [3.211, 8.064, 6.373], [0.113, 3.634, 6.358], [3.368, 10.199, 6.358], [4.855, 4.407, 6.643], [1.355, 10.973, 6.643], [1.436, 5.115, 6.913], [4.691, 11.681, 6.913], [6.225, 6.0, 6.698], [2.725, 12.566, 6.698], [3.099, 1.501, 6.938], [6.354, 8.067, 6.938], [2.896, 3.671, 7.44], [6.15, 10.236, 7.44], [5.1, 0.525, 7.634], [1.6, 7.091, 7.634], [1.13, 1.45, 7.989], [4.385, 8.015, 7.989], [5.102, 4.09, 8.623], [1.602, 10.656, 8.623], [1.15, 4.805, 9.0], [4.405, 11.371, 9.0], [3.37, 1.708, 9.226], [-0.13, 8.273, 9.226], [3.125, 3.917, 9.546], [6.38, 10.483, 9.546], [3.343, 5.962, 9.634], [-0.157, 12.528, 9.634], [4.875, 0.29, 9.808], [1.375, 6.855, 9.808], [1.389, 0.954, 9.969], [4.644, 7.52, 9.969], [6.157, 1.842, 10.216], [2.672, 8.412, 10.216], [6.406, 3.881, 10.228], [2.875, 10.455, 10.241], [6.207, 6.092, 10.579], [2.634, 12.656, 10.532], [1.615, 2.983, 10.799], [4.872, 9.545, 10.799], [4.458, 3.873, 11.123], [0.919, 10.434, 11.187], [1.646, 6.336, 11.865], [4.812, 12.803, 11.812], [1.095, 0.623, 12.214], [4.484, 7.147, 12.184], [6.651, 4.08, 12.412], [3.135, 10.668, 12.408], [6.472, 6.308, 12.705], [2.786, 12.838, 12.663], [3.297, 1.776, 12.68], [6.654, 8.338, 12.738], [1.337, 2.625, 13.046], [4.626, 9.181, 12.958], [4.666, 3.274, 13.059], [1.216, 9.868, 13.194], [2.781, 4.195, 13.385], [5.91, 10.636, 13.66], [3.017, 6.265, 13.41], [6.062, 12.804, 13.403], [6.037, 1.824, 13.645], [2.734, 8.468, 13.679], [5.083, 5.394, 14.11], [1.328, 11.912, 13.986], [1.034, 6.251, 14.465], [4.019, 12.929, 14.292], [4.828, 6.932, 15.888], [7.357, 7.954, 15.913], [5.898, 10.032, 15.804], [10.03, 8.889, 15.764], [8.579, 11.027, 15.988], [7.113, 13.079, 16.07], [5.546, 15.114, 15.762], [4.448, 12.069, 16.07], [9.637, 14.136, 15.908], [7.958, 16.084, 16.104], [6.313, 18.065, 15.81], [10.476, 17.126, 15.914], [9.053, 5.936, 16.16], [4.497, 5.446, 18.16], [6.996, 6.468, 18.144], [5.417, 8.485, 18.114], [9.62, 7.5, 18.144], [8.021, 9.487, 18.091], [6.48, 11.486, 18.166], [4.915, 13.547, 18.152], [10.64, 10.474, 18.145], [9.1, 12.523, 18.172], [7.474, 14.556, 18.171], [5.833, 16.574, 18.143], [10.099, 15.554, 18.11], [8.414, 17.576, 18.223], [4.988, 6.969, 20.419], [7.567, 7.98, 20.419], [5.971, 10.0, 20.419], [10.146, 8.99, 20.419], [8.55, 11.01, 20.419], [6.953, 13.03, 20.419], [5.357, 15.05, 20.419], [4.374, 12.02, 20.419], [9.532, 14.04, 20.419], [7.936, 16.06, 20.419], [6.34, 18.08, 20.419], [10.515, 17.07, 20.419], [9.164, 5.959, 20.419], [4.497, 5.454, 22.642], [7.076, 6.464, 22.642], [5.479, 8.484, 22.642], [9.655, 7.474, 22.642], [8.058, 9.495, 22.642], [6.462, 11.515, 22.642], [4.866, 13.535, 22.642], [10.638, 10.505, 22.642], [9.041, 12.525, 22.642], [7.445, 14.545, 22.642], [5.848, 16.565, 22.642], [10.024, 15.555, 22.642], [8.427, 17.576, 22.642]]}, "structure_relaxed_by_DFT": {"cell_angstrom": [[6.755, 0.0, 0.0], [-0.245, 13.131, 0.0], [0.0, 0.0, 28.142]], "elements": ["O", "O", "O", "O", "O", "O", "Zr", "Zr", "O", "O", "Zr", "Zr", "Zr", "Zr", "O", "O", "Zr", "Zr", "O", "O", "O", "O", "O", "O", "O", "O", "O", "O", "O", "O", "Zr", "Zr", "O", "O", "Zr", "Zr", "Zr", "Zr", "O", "O", "Zr", "Zr", "O", "O", "O", "O", "O", "O", "O", "O", "O", "O", "O", "O", "Zr", "Zr", "O", "O", "Zr", "Zr", "Zr", "Zr", "O", "O", "Zr", "Zr", "O", "O", "O", "O", "O", "O", "Mo", "Mo", "Mo", "Mo", "Mo", "Mo", "Mo", "Mo", "Mo", "Mo", "Mo", "Mo", "Mo", "Mo", "Mo", "Mo", "Mo", "Mo", "Mo", "Mo", "Mo", "Mo", "Mo", "Mo", "Mo", "Mo", "Mo", "Mo", "Mo", "Mo", "Mo", "Mo", "Mo", "Mo", "Mo", "Mo", "Mo", "Mo", "Mo", "Mo", "Mo", "Mo", "Mo", "Mo", "Mo", "Mo", "Mo", "Mo", "Mo", "Mo", "Mo", "Mo"], "positions_angstrom": [[1.728, 1.572, 5.5], [4.982, 8.137, 5.5], [4.702, 2.448, 5.938], [1.202, 9.013, 5.938], [3.224, 5.801, 6.017], [6.479, 12.367, 6.017], [6.711, 1.498, 6.373], [3.211, 8.064, 6.373], [0.113, 3.634, 6.358], [3.368, 10.199, 6.358], [4.855, 4.407, 6.643], [1.355, 10.973, 6.643], [1.436, 5.115, 6.913], [4.691, 11.681, 6.913], [6.225, 6.0, 6.698], [2.725, 12.566, 6.698], [3.099, 1.501, 6.938], [6.354, 8.067, 6.938], [2.896, 3.671, 7.44], [6.15, 10.236, 7.44], [5.1, 0.525, 7.634], [1.6, 7.091, 7.634], [1.13, 1.45, 7.989], [4.385, 8.015, 7.989], [5.102, 4.09, 8.623], [1.602, 10.656, 8.623], [1.15, 4.805, 9.0], [4.405, 11.371, 9.0], [3.37, 1.708, 9.226], [-0.13, 8.273, 9.226], [3.125, 3.917, 9.546], [6.38, 10.483, 9.546], [3.343, 5.962, 9.634], [-0.157, 12.528, 9.634], [4.875, 0.29, 9.808], [1.375, 6.855, 9.808], [1.389, 0.954, 9.969], [4.644, 7.52, 9.969], [6.151, 1.84, 10.186], [2.674, 8.419, 10.185], [6.406, 3.876, 10.231], [2.874, 10.458, 10.249], [6.187, 6.093, 10.558], [2.619, 12.647, 10.509], [1.603, 2.978, 10.747], [4.87, 9.545, 10.788], [4.465, 3.851, 11.098], [0.91, 10.427, 11.178], [1.61, 6.39, 11.837], [4.796, 12.8, 11.783], [1.095, 0.634, 12.191], [4.482, 7.149, 12.177], [6.64, 4.082, 12.388], [3.126, 10.662, 12.394], [6.465, 6.31, 12.704], [2.782, 12.852, 12.651], [3.304, 1.773, 12.671], [6.642, 8.34, 12.762], [1.349, 2.661, 13.033], [4.616, 9.192, 12.954], [4.656, 3.277, 13.054], [1.216, 9.863, 13.19], [2.735, 4.231, 13.164], [5.916, 10.64, 13.62], [3.01, 6.252, 13.385], [6.073, 12.82, 13.377], [6.019, 1.819, 13.613], [2.729, 8.459, 13.658], [5.055, 5.332, 14.111], [1.328, 11.917, 13.976], [1.054, 6.255, 14.442], [4.026, 12.894, 14.255], [4.871, 6.893, 15.914], [7.403, 7.924, 15.942], [5.911, 10.005, 15.798], [10.094, 8.874, 15.773], [8.626, 11.014, 15.985], [7.122, 13.03, 16.033], [5.563, 15.075, 15.765], [4.463, 12.055, 16.044], [9.638, 14.117, 15.926], [7.983, 16.059, 16.043], [6.379, 18.053, 15.806], [10.592, 17.148, 15.96], [9.095, 5.892, 16.137], [4.525, 5.422, 18.17], [7.042, 6.44, 18.154], [5.455, 8.459, 18.132], [9.66, 7.469, 18.15], [8.058, 9.461, 18.112], [6.515, 11.468, 18.167], [4.938, 13.509, 18.15], [10.669, 10.465, 18.157], [9.115, 12.499, 18.179], [7.505, 14.519, 18.17], [5.873, 16.539, 18.158], [10.102, 15.516, 18.121], [8.433, 17.548, 18.214], [5.018, 6.943, 20.409], [7.596, 7.953, 20.409], [6.0, 9.973, 20.409], [10.176, 8.963, 20.409], [8.579, 10.984, 20.409], [6.983, 13.004, 20.409], [5.386, 15.024, 20.409], [4.404, 11.994, 20.409], [9.562, 14.014, 20.409], [7.965, 16.034, 20.409], [6.369, 18.054, 20.409], [10.544, 17.044, 20.409], [9.193, 5.933, 20.409], [4.526, 5.428, 22.632], [7.105, 6.438, 22.632], [5.509, 8.458, 22.632], [9.684, 7.448, 22.632], [8.088, 9.468, 22.632], [6.491, 11.488, 22.632], [4.895, 13.509, 22.632], [10.667, 10.478, 22.632], [9.07, 12.499, 22.632], [7.474, 14.519, 22.632], [5.877, 16.539, 22.632], [10.053, 15.529, 22.632], [8.456, 17.549, 22.632]]}, "run_times": ["search of a film's placings with PET-MAD (124 atoms): 149 s on 16 vCPUs (AMD EPYC).", "r²SCAN+rVV10 relaxation of a slab, 5 runs (52 to 124 atoms): 59 to 635 s each on 16 vCPUs (AMD EPYC, Intel Xeon).", "r²SCAN+rVV10 levels of a slab (124 atoms): 78 s on 16 vCPUs (AMD EPYC)."]}